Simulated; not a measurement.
{"formula": "PdGeSe3", "space_group": "C2/m", "property": "effective masses", "method": {"name": "r²SCAN+rVV10 without spin–orbit coupling or phonons, as the bare bands' conductivity masses, averaged over each edge's carriers at 300 K", "program": "The DFT code and BoltzTraP2 26.3.1"}, "notes": ["A carrier's mass is the harmonic mean over directions.", "The distance to the next band is the least at one k-point, among the states within 0.1 eV of the edge.", "Coordinates of k are in the reciprocal axes of the conventional cell."], "caution": "Some of these results are doubtful; see the notes after them.", "values": {"electron_mass_mₑ": 0.39, "electron_masses_by_direction_mₑ": {"at 7° from a": 1.2, "across that direction": 0.29}, "electron_density_of_states_mass_mₑ": 0.69, "effective_density_of_conduction_states_at_300_K_per_cm3": 1.4e+19, "conduction_bottom_at": "near k = (0.04, 0.23, 0.48)", "distance_to_the_next_conduction_band_eV": 0.21, "hole_mass_mₑ": 0.99, "hole_masses_by_direction_mₑ": {"at 16° from [101]": 0.58, "at 9° from [10−1]": 1.3, "along b": 1.9}, "hole_density_of_states_mass_mₑ": 1.2, "effective_density_of_valence_states_at_300_K_per_cm3": 3.4e+19, "valence_top_at": "zone-boundary point k = (0, 0, 0.5)", "distance_to_the_next_valence_band_eV": 0.31}, "structure": {"cell": {"a": 14.754, "b": 3.635, "c": 9.47, "beta": 105.66}, "sites": [["Pd", "4i", 0.1146, 0, 0.4709], ["Ge", "4i", 0.4139, 0, 0.1922], ["Se", "4i", 0.1306, 0, 0.9727], ["Se", "4i", 0.3179, 0, 0.3577], ["Se", "4i", 0.42, 0, 0.7094]], "relaxed_in": "r²SCAN+rVV10", "starting_structure": "a calculated one from the Open Quantum Materials Database"}, "ground_state": {"method": "r²SCAN+rVV10", "program": "dft", "energy_above_hull_meV_per_atom": 0, "magnetic_order": "none"}, "notes_on_the_results": {"notes": ["The gap of these bands, 0.96 eV, is well under HSE06's with spin–orbit coupling, 1.63, so a light band's mass is probably too light.", "The remaining notes are on the crystal's structure and ground state.", "The crystal's relaxation moved far from the starting structure.", "At its size, the gap in r²SCAN+rVV10 is typically 20 to 40% too narrow, by our tests, and can be under half the real one."], "on_the_method": {"known_error": "These bands' gap is far from HSE06's, which our tests don't cover, and a light band's mass can then be off by a factor of two or more."}}, "run_times": {"this_property": ["r²SCAN+rVV10 single point with band energies, 5 runs (10 atoms, 60 k-points): from 7 s (bands at 69 k-points) to 18 s (bands at 320 k-points) on 16 vCPUs (AMD EPYC), summing to 70 s.", "r²SCAN+rVV10 single point with band energies (10 atoms, 60 k-points, bands at 1 k-point): 11 s on 4 vCPUs (AMD EPYC).", "BoltzTraP2, band interpolation and Boltzmann transport (10 atoms, 4 bands, 560 irreducible k-points): 9 s on 4 vCPUs (AMD EPYC).", "Together these used 20 vCPU-minutes."]}}